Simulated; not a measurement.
{"formula": "LiAlSiO4·H2O", "space_group": "Pna2_1", "property": "large polarons", "method": {"name": "r²SCAN, by Fröhlich's model and Feynman's solution of it, from the band masses, the Born charges and the vibrations at Γ", "program": "dft", "known_error": "In our tests on six simple semiconductors and halides, the electrons' coupling lay within 20% of the value that follows from measurements in five (listed by Devreese, arXiv:cond-mat/0004497) and was half of it in CuCl (whose measured phonon we took from memory), and holes, edges of d or f bands and compounds of Pb, Bi or Po weren't tested."}, "notes": ["Masses are in electron masses, at the polar phonons' energy from each band edge, and α is the Fröhlich coupling. The model leaves out short-range forces, which can trap a carrier whatever its α.", "Here k is in the reciprocal vectors of the cell that is given.", "The remaining notes are on the crystal's structure and ground state.", "The gap in r²SCAN is typically 20 to 30% too narrow, by our tests."], "values": {"electron_frohlich_coupling": 2.83, "electron_polaron_binding_meV": 202, "electron_polaron_mass_m_e": 0.92, "hole_frohlich_coupling": 9.98, "hole_polaron_binding_meV": null, "hole_polaron_mass_m_e": null, "mean_longitudinal_polar_phonon_meV": 68}, "structure": {"cell": {"a": 10.466, "b": 8.123, "c": 4.961}, "sites": [["Li", "4a", 0.1908, 0.1859, 0], ["Al", "4a", 0.1548, 0.5853, 0.0062], ["H", "4a", 0.0188, 0.9529, 0.6235], ["H", "4a", 0.0254, 0.8307, 0.3738], ["Si", "4a", 0.1441, 0.3752, 0.5073], ["O", "4a", 0.0234, 0.0816, -0.0418], ["O", "4a", 0.0041, 0.6662, 0.0691], ["O", "4a", 0.1725, 0.399, 0.1866], ["O", "4a", 0.1839, 0.5449, 0.6639], ["O", "4a", 0.2306, 0.2247, 0.6223]], "relaxed_in": "r²SCAN", "starting_structure": "a calculated one from the Materials Project"}, "ground_state": {"method": "r²SCAN", "program": "dft", "energy_above_hull_meV_per_atom": 5, "magnetic_order": "none"}, "notes_on_the_results": {"notes": ["ε∞ is 2.33 and ε₀ is 5.99, and 1/ε∞ − 1/ε₀, as a mean over directions, is 0.258. The longitudinal polar modes that screen most lie between 22 and 135 meV. One mean stands for them only roughly.", "Electrons, at Γ: the conductivity mass is 0.52, and α uses ⟨√m⟩² = 0.52. Summed over the polar modes, α is 2.83, and with a mean phonon of 68 meV the length √(ħ/2mω) is 10.4 Å. The polaron is bound by 202 meV, and its mass is 0.92.", "Holes, at the zone-boundary point k = (0, 0.5, 0.5): the conductivity mass is 5.4, and α uses ⟨√m⟩² = 6.2, over 2 bands. Summed over the polar modes, α is 9.98, and with a mean phonon of 68 meV the length √(ħ/2mω) is 3.0 Å. The polaron is bound by 913 meV, and its mass is 1100. With the band's anisotropy, the coupling is taken to add to the polaron's mass as α = 11.28 would in a round band. The bands' mixing, which is left out, would make the polaron heavier. By direction and band, the masses run from about 2.9 to 16 or more, so one mass stands for them only roughly. The polaron's binding and mass count as no value, since so strongly coupled a carrier may well trap itself and hop, which a large polaron's model doesn't describe."]}, "run_times": {"this_property": ["r²SCAN DFPT Γ-point phonons, permittivity and Born charges with their ground state (40 atoms, 24 k-points, further k-points of its own for the field's response): 67 s on 16 vCPUs (AMD EPYC).", "r²SCAN single point with band energies, 2 runs (40 atoms, 24 k-points, bands at 56 k-points): 26 to 30 s each on 16 vCPUs (Intel Xeon).", "Together these used 33 vCPU-minutes."]}}